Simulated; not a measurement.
{"formula": "ErMoO4F", "space_group": "P2_1/c", "property": "point defect", "of": {"defect": "Mo vacancy"}, "method": {"name": "r²SCAN supercell at one k-point, searched from several starting structures in PBEsol, corrected for its size, and set against HSE06's band edges", "program": "VASP 6.6.1, with our DFT code for the band edges and the permittivity, and pydefect 0.10.1 for the correction"}, "notes": ["Charges from +4 to −6 were calculated, in a supercell of 84 atoms whose images lie 9.8 Å apart. There, at one mean-value k-point, away from Γ, VASP relaxed 53 defect structures with PBEsol, and then, with r²SCAN, the best at each charge that the defect held. A relaxation stops, often at its first step in the second functional, once it is predicted to gain under 4 meV more in the first or 8 meV in the second, and that gain is counted. One that runs out of steps may have up to 50 meV left. The size correction (after Kumagai and Oba) uses a static permittivity of 8.9 to 11.6 by axis.", "Only the nearest neighbours are listed, so longer bonds may be left out.", "The remaining notes are on the crystal's structure and ground state.", "Er is calculated as trivalent, with its 4f electrons held in the core, so their moment and levels are left out. Its PAW file is pslibrary's, regenerated with an added f projector that was set by agreement with VASP.", "The gap in r²SCAN is usually too narrow, but the 4f levels that are left out, above all Pr's and Tb's, can really lie inside a wide gap, and make the real one narrower still."], "caution": "Some of these results are doubtful; see the notes after them.", "structure": {"cell": {"a": 5.161, "b": 12.183, "c": 6.587, "beta": 113.22}, "sites": [["Er", "4e", 0.1388, 0.0506, 0.3006], ["Mo", "4e", 0.4221, 0.1437, 0.871], ["O", "4e", 0.1905, 0.0651, 0.9625], ["O", "4e", 0.2602, 0.6536, 0.4039], ["O", "4e", 0.3081, 0.2219, 0.2945], ["O", "4e", 0.4976, 0.069, 0.6628], ["F", "4e", 0.0427, 0.5984, 0.9623]], "relaxed_in": "r²SCAN", "starting_structure": "a calculated one from the Materials Project"}, "values": {"stable_charges": null, "transition_levels": null, "formation_energy_with_fermi_level_at_valence_band_top_eV": null, "formation_energy_with_fermi_level_in_mid_gap_eV": null}, "ground_state": {"method": "r²SCAN", "program": "our DFT code", "energy_above_hull_meV_per_atom": 0, "magnetic_order_without_4f_moments": "none"}, "notes_on_the_results": {"notes": ["The band edges are HSE06's, by our DFT code, 5.2 eV apart. Aligned by the mean electrostatic potential, HSE06's valence-band top lies 0.72 eV below r²SCAN's, and its conduction-band bottom 0.38 eV above r²SCAN's, whose gap is 4.14 eV with the supercell's settings. The 4f electrons of Er are held in the core, so any band edge, level or trapping that they would bring is left out. Unless it is said below, a deep level stays put while those edges move, so its depth changes by that edge's shift.", "The defect's levels aren't settled, since at a charge of −4 and −6 a run didn't finish or didn't settle.", "The study goes on without counting those runs of the defect, so none of the numbers below is settled. That leaves no calculated state at a charge of −6, though one there may be stable. It may lie far lower, so any formation energy below may be far too high, and any charge beyond those that were calculated is a guess. As the Fermi level rises through the gap, the defect's charge goes from +3 to +1, then 0, then −1, then −3. (+3/+1) lies 1.22 eV above the valence-band top and 4.02 eV below the conduction-band bottom. It takes more than one electron at once (negative U), and there the charge +2 lies 0.63 eV higher. (+1/0) lies 2.73 eV above the valence-band top and 2.51 eV below the conduction-band bottom. (0/−1) lies 2.91 eV above the valence-band top and 2.33 eV below the conduction-band bottom. (−1/−3) lies 3.62 eV above the valence-band top and 1.62 eV below the conduction-band bottom. It takes more than one electron at once (negative U), and there the charge −2 lies 0.45 eV higher.", "At a charge of −3, with one unpaired electron and 96% of the atoms' spin on two O, its 4 nearest O (at first 1.73 to 1.81 Å away) move by up to 0.6 Å outwards and 0.2 Å inwards, and two O have formed a bond of 1.34 Å. At a charge of −1, with one unpaired electron and 83% of the atoms' spin on two O, one O atom nearby moves 1.9 Å, into the empty site, and then has 2 O at 1.29 to 1.44 Å. At a charge of 0, one O atom nearby moves 1.9 Å, into the empty site, and then has 2 O at 1.44 Å, while one other O atom moves 1.7 Å, and 4 atoms have between them formed 3 O–O bonds of 1.44 Å. At a charge of +1, with one unpaired electron and 89% of the atoms' spin on two O, one O atom nearby moves 1.8 Å, into the empty site, and then has 1 O at 1.32 Å, while one other O atom moves 1.7 Å, and 4 atoms have between them formed 2 O–O bonds of 1.26 to 1.32 Å. At a charge of +3, with one unpaired electron and 86% of the atoms' spin on four O, one O atom nearby moves 2.6 Å, into the empty site, and then has 1 O at 1.20 Å, while one other O atom moves 1.7 Å towards the site, and 4 atoms have between them formed 2 O–O bonds of 1.20 Å.", "Formation energy, not settled: 6.85 eV with the Fermi level in mid-gap (1.80 eV at the valence-band top and 1.39 eV at the conduction-band bottom), under the conditions of growth that favour the defect most, with a chemical potential, counted from the element at 0 K, of −5.49 eV for Mo, in equilibrium with O₂ gas at 1000 K and 1 bar, solid Er₃O₂F₅ from the Materials Project and solid Er₂MoO₆ from the Materials Project. Under the conditions that favour it least, it costs 4.09 eV more.", "At a charge of 0 the defect can capture a hole from the valence-band top, which frees 2.73 eV. Its luminescence isn't settled, since its levels aren't, so these numbers are only for information. The atoms then move, by 6.3 amu^½ Å in mass-weighted distance, and give 1.94 eV to phonons, so the emission peaks at 0.79 eV. Of that relaxation, 0.31 eV is the correction for the cell's size, mostly for the ions' polarisation beyond it. The motion and its forces are only those within the cell. By the forces that set off that motion, the phonons' mean energy is 40 meV, and so the Huang–Rhys factor is 49. That makes the band 0.65 eV wide at half its height in the cold, and 0.81 eV at 300 K. The two states' parabolas cross 0.08 eV up, which is the classical barrier to capture without light. Any error in HSE06's gap passes into these energies.", "At a charge of +3, +2, −2, −4 and −6 at least one starting structure didn't settle, or rearranged the whole cell, and is left out. At a charge of −4 or above, the vacancy's holes can bond the anions around it in many ways. So further starting structures brought those anions together, or moved one towards the empty site. The most promising new structures, if any, were also relaxed in r²SCAN, and count where it finds them clearly lower. A still lower one isn't ruled out."], "on_the_method": {"known_error": "This sort of defect wasn't checked systematically, but donors' levels deeper than 0.1 eV were 0.4 eV from measured ones on average, and anion vacancies' 0.6 eV; formation energies were 0.5 eV off for Schottky and Frenkel pairs, nearly all in halides, and a like calculation of neutral oxygen vacancies was 0.8 eV off."}}, "run_times": {"this_property": ["Our DFT code, r²SCAN single point (28 atoms, 24 k-points): 15 s on 4 vCPUs (AMD EPYC).", "Our DFT code, HSE06 single point with band energies (28 atoms, 18 k-points, bands at 3 k-points): 3.5 min on 16 vCPUs (AMD EPYC).", "Our DFT code, r²SCAN single point with band energies (28 atoms, 48 k-points, bands at 4 k-points): 10 s on 16 vCPUs (AMD EPYC).", "Our DFT code, r²SCAN DFPT Γ-point phonons, permittivity and Born charges with their ground state (28 atoms, 24 k-points): 32 min on 16 vCPUs (Intel Xeon).", "pydefect, finite-size charge corrections, 41 runs: 2 to 4 s each on 4 vCPUs (AMD EPYC), summing to 92 s.", "Its runs, timed or not, include those on the perfect crystal, and any on an element, but not those behind its hull of competing phases."]}}